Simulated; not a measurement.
{"formula": "CeRuSi2", "space_group": "P2_1/m", "property": "relaxed structure and formation energy", "method": {"name": "r²SCAN", "program": "dft", "known_error": "On alloys and other crystals with few anions or none in our tests, it missed measured formation enthalpies by 0.05 eV per atom and volumes by 1.5% on average."}, "notes": ["A learned potential took the relaxation's first steps, and DFT finished it. No distortion of lower symmetry was looked for, except any that an order of spins or orbitals brings, so the crystal may be unstable against one.", "The hull is built from a list of measured and predicted phases of these elements, in the same method. Most of those were relaxed by a learned potential and then loosely by DFT, which in a few left the potential's cell as it was.", "In our tests the cohesive energies of 22 transition metals missed by 0.4 eV per atom on average, and a compound carries its elements' errors in proportion.", "The states at the Fermi level are averaged over about 0.1 eV.", "A label such as Si1 counts that element's sites, in the structure's order.", "The formation energy is relative to fcc Ce, hcp Ru and diamond Si.", "r²SCAN leaves the 4f electron of trivalent Ce at the Fermi level, which can make an insulator a metal. A partly filled 4f shell has several states in r²SCAN, and a calculation can end in one that is up to 0.1 eV per atom above the lowest.", "r²SCAN can give a metal moments that are too large, or that the real one lacks, and can choose the wrong order.", "The moment on Ce is the spin alone, without the orbital moment, which opposes the spin and is usually larger."], "values": {"formation_energy_eV_per_atom": -0.876, "energy_above_hull_meV_per_atom": 0, "cohesive_energy_eV_per_atom": 5.78, "band_gap_eV": 0.0, "states_at_fermi_level_per_eV_per_atom": 0.58, "unenhanced_sommerfeld_coefficient_mJ_per_K2_per_mol_of_atoms": 1.37, "density_g_per_cm3": 6.69, "volume_Å3_per_atom": 18.46, "magnetic_order": "antiferromagnetic", "kind_of_order_is_decided_in_this_method": true, "net_moment_μB_per_formula_unit": 0.0, "dimensions_of_bonding": 3, "is_polar": false, "nearest_neighbours_Å": {"Ru–Si": 2.35, "Ce–Si": 2.99}, "neighbours": {"Ce": "9 Si at 2.99 to 3.28 Å, 5 Ru (2 at 3.23, 1 at 3.36 and 2 at 3.54 Å) and 2 Ce at 3.85 Å [1 more Si at 3.68 Å]", "Ru": "5 Si at 2.35 to 2.43 Å, 2 Ru at 3.10 Å and 5 Ce (2 at 3.23, 1 at 3.36 and 2 at 3.54 Å)", "Si1": "1 Ru at 2.40 Å, 2 Si at 2.53 Å and 6 Ce at 3.13 to 3.28 Å", "Si2": "4 Ru (1 at 2.35, 2 at 2.39 and 1 at 2.43 Å), 2 Si at 2.55 Å and 3 Ce (1 at 2.99 and 2 at 3.13 Å) [1 more Ce at 3.68 Å]"}, "lowest_mixture_of_other_formulas": [{"formula": "Ce2Ru3Si5", "space_group": "P4/mnc", "share_of_atoms": 0.625, "formation_energy_eV_per_atom": -0.873, "structure_is_by_analogy": true}, {"formula": "Ce3Si4", "space_group": "Immm", "share_of_atoms": 0.219, "formation_energy_eV_per_atom": -0.739, "structure_is_from": "Alexandria"}, {"formula": "CeRu2Si2", "space_group": "I4/mmm", "share_of_atoms": 0.156, "formation_energy_eV_per_atom": -0.944, "structure_is_from": "the Materials Project"}], "energy_above_that_mixture_meV_per_atom": -21}, "measured": ["The measured magnetic order of its Ce atoms is ferromagnetic, down to 4.2 K, by magnetisation and muon spectroscopy, on a polycrystal (Nikiforov et al., arXiv:1204.4903, 2012).", "The measured Curie temperature is 11.7 K, by magnetisation, heat capacity and resistivity, on a polycrystal (Nikiforov et al., arXiv:1204.4903, 2012).", "A real order can be non-collinear, or repeat over a longer distance than any of the few arrangements that are calculated.", "Measured: saturation moment per atom 0.0525 μB (monoclinic NdRuSi2-type, SQUID magnetometry)."], "structure": {"cell": {"a": 4.459, "b": 4.106, "c": 8.271, "beta": 102.77}, "sites": [["Ce", "2e", 0.0929, 0.25, 0.2021], ["Ru", "2e", 0.385, 0.25, 0.6126], ["Si", "2e", 0.4632, 0.25, 0.9086], ["Si", "2e", 0.8327, 0.25, 0.506]], "relaxed_in": "r²SCAN", "before_relaxation": {"source": "a calculated one from the Materials Project", "space_group": "P2_1/m", "cell": {"a": 4.468, "b": 4.107, "c": 8.272, "beta": 102.89}, "sites": [["Ce", "2e", 0.0964, 0.25, 0.2013], ["Ru", "2e", 0.3844, 0.25, 0.6123], ["Si", "2e", 0.4607, 0.25, 0.9089], ["Si", "2e", 0.832, 0.25, 0.5056]]}}, "notes_on_the_results": {"notes": ["Another structure of this formula, one built by analogy with a form of CeFeSi₂, in space group Cmcm, lies 6 meV per atom above the crystal.", "The relaxed crystal is itself among the listed phases, one from the Materials Project, and the Materials Project or the COD lists a sample in its space group."]}, "run_times": {"relaxation_and_ground_state": ["r²SCAN single point, 2 runs (8 atoms): 48 s (320 k-points, light settings) and 2.6 min (60 k-points, spin-polarised) on 4 vCPUs (AMD EPYC).", "r²SCAN single point, 15 runs (spin-polarised): from 34 s (8 atoms, 320 k-points, light settings) to 4.8 min (16 atoms, 160 k-points, light settings) on 16 vCPUs, summing to 24 min.", "r²SCAN relaxation, 3 runs (spin-polarised): from 97 s (16 atoms, 144 k-points, 5 steps) to 4.1 min (16 atoms, 300 k-points, 5 steps) on 16 vCPUs (AMD EPYC), summing to 7.9 min.", "r²SCAN single point with band energies (16 atoms, 300 k-points, bands at 227 k-points, spin-polarised): 2.9 min on 16 vCPUs (AMD EPYC).", "Together these used 9.5 vCPU-hours."]}}